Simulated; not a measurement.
{"formula": "CuAlTe2", "space_group": "Pm", "property": "Seebeck coefficient against doping and temperature", "of": {"carriers": "holes"}, "method": {"name": "Boltzmann equation at a constant relaxation time, on HSE06's bands with spin–orbit coupling, as our own script fitted them to its levels and r²SCAN's", "program": "The DFT code and BoltzTraP2 26.3.1", "known_error": "In our tests on 16 doped crystals with gaps under 1 eV in r²SCAN, it missed 66 measured coefficients by 20 μV/K in the median, and nine in ten by under 70."}, "notes": ["Each mass is that of one parabolic band with as many holes and the same conductivity or Seebeck coefficient.", "The values without an axis are for grains of all orientations side by side. In so low a symmetry the axes are the conductivity's principal ones, which are found anew at each doping and temperature.", "While one sign of carrier conducts, the coefficient depends on how the relaxation time changes with energy, and not on its length. The second set of values has scattering in proportion to the density of states, which in doped crystals missed measurements by more, nearly always falling short, and sometimes had the wrong sign.", "Doping only moves the Fermi level in the static crystal's bands, which is crude at 10²¹ per cm³. Phonon drag and polarons are left out, and whether the crystal can be so doped or so heated isn't calculated.", "The remaining notes are on the crystal's structure and ground state.", "r²SCAN+rVV10 puts Cu's and Ag's filled d levels too high, so such a compound's gap is typically 0.6 to 1.1 eV too narrow, and can close.", "With spin–orbit coupling a gap in r²SCAN+rVV10 is usually too narrow, so it needn't be nearer the real one than the gap without."], "structure": {"cell": {"a": 4.091, "b": 4.085, "c": 6.309, "beta": 90.81}, "sites": [["Cu", "1a", 0, 0, 0], ["Al", "1b", 0.4561, 0.5, 0.9987], ["Te", "1a", 0.4845, 0, 0.7301], ["Te", "1b", 0.9565, 0.5, 0.2677]], "relaxed_in": "r²SCAN+rVV10", "starting_structure": "a calculated one from the Alexandria database"}, "values": {"net_doping_per_cm3": [1e+18, 1e+19, 1e+20, 1e+21], "seebeck_coefficient_microvolt_per_K": {"300 K": [386, 202, 86, 42], "600 K": [516, 324, 169, 81], "900 K": [608, 413, 238, 116]}, "seebeck_coefficient_with_scattering_by_density_of_states_microvolt_per_K": {"300 K": [318, 134, 23, 14], "600 K": [419, 226, 72, 24], "900 K": [490, 295, 123, 39]}, "seebeck_coefficient_by_axis_microvolt_per_K": {"best conducting": {"300 K": [386, 202, 81, 38], "600 K": [509, 316, 157, 76], "900 K": [595, 400, 224, 112]}, "second": {"300 K": [380, 196, 95, 50], "600 K": [531, 341, 197, 98], "900 K": [644, 450, 276, 139]}, "third": {"300 K": [391, 208, 93, 34], "600 K": [523, 330, 170, 60], "900 K": [601, 406, 226, 80]}}, "conductivity_over_relaxation_time_1e18_per_ohm_m_s": {"300 K": [0.068, 0.65, 5.0, 39], "600 K": [0.055, 0.54, 4.7, 39], "900 K": [0.048, 0.47, 4.4, 37]}, "conductivity_over_relaxation_time_by_axis_1e18_per_ohm_m_s": {"best conducting": {"300 K": [0.12, 1.2, 9.1, 57], "600 K": [0.098, 0.96, 8.2, 56], "900 K": [0.081, 0.8, 7.3, 54]}, "second": {"300 K": [0.045, 0.42, 3.1, 40], "600 K": [0.036, 0.36, 3.3, 40], "900 K": [0.036, 0.36, 3.5, 40]}, "third": {"300 K": [0.036, 0.34, 2.9, 22], "600 K": [0.031, 0.3, 2.7, 20], "900 K": [0.027, 0.26, 2.5, 18]}}, "undoped_seebeck_coefficient_microvolt_per_K": {"600 K": -60, "900 K": -101}, "undoped_seebeck_coefficient_with_scattering_by_density_of_states_microvolt_per_K": {"600 K": 172, "900 K": -3}, "undoped_seebeck_coefficient_by_axis_microvolt_per_K": {"best conducting": {"600 K": 387, "900 K": 160}, "second": {"600 K": -600, "900 K": -404}, "third": {"600 K": -106, "900 K": -137}}, "undoped_conductivity_over_relaxation_time_1e18_per_ohm_m_s": {"600 K": 1.2e-05, "900 K": 0.0016}, "undoped_conductivity_over_relaxation_time_by_axis_1e18_per_ohm_m_s": {"best conducting": {"600 K": 1.5e-05, "900 K": 0.0021}, "second": {"600 K": 1.2e-05, "900 K": 0.0017}, "third": {"600 K": 7.8e-06, "900 K": 0.0011}}, "undoped_carriers_of_each_sign_per_cm3": {"600 K": 100000000000000.0, "900 K": 1.5e+16}, "fermi_level_below_the_valence_band_top_eV": {"300 K": [-0.05, 0.02, 0.14, 0.39], "600 K": [-0.17, -0.05, 0.11, 0.38], "900 K": [-0.32, -0.14, 0.06, 0.35]}, "conductivity_mass_in_electron_masses": {"300 K": [0.41, 0.43, 0.56, 0.72], "600 K": [0.51, 0.52, 0.59, 0.73], "900 K": [0.59, 0.6, 0.64, 0.76]}, "seebeck_mass_in_electron_masses": {"300 K": [0.43, 0.45, 0.65, 1.4], "600 K": [0.6, 0.62, 0.79, 1.4], "900 K": [0.82, 0.83, 0.95, 1.4]}, "highest_power_factor_over_relaxation_time_1e10_W_per_m_K2_s": {"300 K": 6.8, "600 K": 25, "900 K": 50}, "doping_at_that_power_factor_per_cm3": {"300 K": 1e+21, "600 K": 1e+21, "900 K": 1e+21}, "seebeck_coefficient_at_that_power_factor_microvolt_per_K": {"300 K": 42, "600 K": 81, "900 K": 116}, "with_a_coefficient_of_at_least_100_microvolt_per_K": {"highest_power_factor_over_relaxation_time_1e10_W_per_m_K2_s": {"300 K": 3.4, "600 K": 23}, "doping_at_that_power_factor_per_cm3": {"300 K": 6e+19, "600 K": 5e+20}, "seebeck_coefficient_at_that_power_factor_microvolt_per_K": {"300 K": 100, "600 K": 101}}, "gap_of_these_bands_eV": 1.3}, "ground_state": {"method": "r²SCAN+rVV10", "program": "dft", "energy_above_hull_meV_per_atom": 55, "magnetic_order": "none"}, "notes_on_the_results": {"notes": ["The bands are r²SCAN's, corrected by a fit to HSE06's own levels at 67 k-points. Near the edges the fit misses a point that is left out of it by about 4 meV, on average.", "The bands have a gap of 1.30 eV, against a gap of 0.95 eV in r²SCAN with spin–orbit coupling.", "Within 0.3 eV of their top, the valence bands have maxima at Γ (one valley).", "The sums count the calculated bands' states within 1.2 eV of the band edges, with BoltzTraP2's limit on the Fermi function's argument (fd._FD_XMAX) set to 60. For the second set, our script finds the mean squared velocity at each energy in bins of 0.005 meV, on up to eight randomly shifted k-meshes.", "BoltzTraP2 interpolated the bands from 576 k-points that symmetry leaves distinct, and misses further points near the edges by about 1 meV. As a check, the sums were repeated with those further points in the interpolation, with other random shifts. That changes the given tables of Seebeck coefficients and conductivities by 5% or less, with a coefficient's size taken as at least 86 μV/K and at most 500.", "The undoped values hang on the gap, and the coefficient above all on the assumption that electrons and holes have the same relaxation time. At 600 K the two sets disagree even in its sign, so the bands alone don't settle it. At 600 and 900 K they hold only for a perfect crystal, since a real one's defects can outnumber so few carriers. At 300 K so few carriers cross the gap that they aren't given.", "The highest power factor is sought among the dopings of 10¹⁷ to 10²¹ per cm³ that give the coefficient the carriers' own sign, and leave the Fermi level within 0.5 eV of the gap. At 600 and 900 K it is still rising at one of those limits. At 300 and 600 K its coefficient is under 100 μV/K in size, so the carriers' own conduction of heat would leave a poor thermoelectric.", "The remaining notes are on the crystal's structure and ground state.", "The crystal lies 55 meV per atom above another structure of this formula, a measured one (COD 1542203) in space group I-42d."]}, "run_times": {"this_property": ["r²SCAN single point, 2 runs (4 atoms): 8 s (90 k-points) and 15 s (360 k-points) on 4 vCPUs (AMD EPYC).", "r²SCAN single point with band energies, 2 runs (4 atoms, 90 k-points): 9 s (bands at 36 k-points) and 11 s (bands at 180 k-points) on 4 vCPUs (AMD EPYC).", "r²SCAN+SOC single point with band energies, 5 runs (4 atoms, 90 k-points): from 7 s (bands at 112 k-points) to 24 s (bands at 147 k-points) on 16 vCPUs, summing to 70 s.", "r²SCAN+SOC single point with band energies, 2 runs (4 atoms, 90 k-points): 15 s (bands at 11 k-points) and 19 s (bands at 24 k-points) on 4 vCPUs (Intel Xeon).", "Gaussian-process model of a hybrid's correction to the bands, 3 runs: 2 to 3 s each on 4 vCPUs (AMD EPYC), summing to 7 s.", "HSE06+SOC single point with band energies, 2 runs (4 atoms, 75 k-points, light settings): 36 s (bands at 24 k-points) and 98 s (bands at 19 k-points) on 16 vCPUs.", "BoltzTraP2, band interpolation and Boltzmann transport, 2 runs (4 atoms, 12 bands): 15 s (576 irreducible k-points) and 18 s (612 irreducible k-points) on 4 vCPUs (AMD EPYC).", "BoltzTraP2, band interpolation and search for valleys (4 atoms, 12 bands, 576 irreducible k-points): 8 s on 4 vCPUs (AMD EPYC).", "Together these used 63 vCPU-minutes."]}}